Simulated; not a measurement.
{"formula": "SrZnSb2", "space_group": "P4/nmm", "property": "relaxed structure and formation energy", "method": {"name": "r²SCAN+rVV10", "program": "dft"}, "notes": ["A learned potential took the relaxation's first steps, and DFT finished it. No distortion of lower symmetry was looked for, except any that an order of spins or orbitals brings, so the crystal may be unstable against one.", "The values with spin–orbit coupling rest on a further run, with no atom moved. All the others leave it out.", "The hull is built from a list of measured and predicted phases of these elements, in the same method. Most of those were relaxed by a learned potential and then loosely by DFT, which in a few left the potential's cell as it was.", "The states at the Fermi level are averaged over about 0.1 eV.", "A label such as Sb1 counts that element's sites, in the structure's order.", "The formation energy is relative to fcc Sr (ferromagnetic in r²SCAN+rVV10, unlike the real metal; the moments lower that metal by about 8 meV per Sr atom), hcp Zn and rhombohedral Sb."], "values": {"formation_energy_eV_per_atom": -0.687, "energy_above_hull_meV_per_atom": 0, "cohesive_energy_eV_per_atom": 2.99, "band_gap_eV": 0.0, "states_at_fermi_level_per_eV_per_atom": 0.13, "unenhanced_sommerfeld_coefficient_mJ_per_K2_per_mol_of_atoms": 0.3, "density_g_per_cm3": 6.0, "volume_Å3_per_atom": 27.44, "magnetic_order": "none", "formation_energy_with_spin_orbit_eV_per_atom": -0.688, "band_gap_with_spin_orbit_eV": 0.0, "states_at_fermi_level_with_spin_orbit_per_eV_per_atom": 0.13, "dimensions_of_bonding": 3, "is_polar": false, "nearest_neighbours_Å": {"Zn–Sb": 2.75, "Sb–Sb": 3.1, "Sr–Sb": 3.41}, "neighbours": {"Sr": "8 Sb (4 at 3.41 and 4 at 3.43 Å) and 4 Zn at 3.78 Å", "Zn": "4 Sb at 2.75 Å, 4 Zn at 3.10 Å and 4 Sr at 3.78 Å", "Sb1": "4 Sb at 3.10 Å and 4 Sr at 3.43 Å", "Sb2": "4 Zn at 2.75 Å and 4 Sr at 3.41 Å"}, "lowest_mixture_of_other_formulas": [{"formula": "SrZn2Sb2", "space_group": "P-3m1", "share_of_atoms": 0.625, "formation_energy_eV_per_atom": -0.593, "structure_is_from": "the Materials Project"}, {"formula": "SrSb2", "space_group": "P2_1/m", "share_of_atoms": 0.375, "formation_energy_eV_per_atom": -0.818, "structure_is_from": "the Materials Project"}], "energy_above_that_mixture_meV_per_atom": -10}, "measured": ["Measured at an unlisted temperature, in space group Pnma: a = 23.050 Å, b = 4.370 Å and c = 4.460 Å (Zeitschrift für Naturforschung B 34, 251, 1979; COD 7221192). The relaxed volume is 2.3% smaller. The relaxed crystal is more symmetric than the measured one: its cell's shape differs by strains of up to 1.0%, and its atoms are displaced by up to 0.14 Å. The measured crystal has twice as many atoms in its primitive cell.", "Measured on SrZnSb2 (Pnma): volume 28.08 Å³/atom (diffraction)."], "structure": {"origin_choice": 2, "cell": {"a": 4.38, "c": 11.442}, "sites": [["Sr", "2c", 0.25, 0.25, 0.2688], ["Zn", "2a", 0.75, 0.25, 0], ["Sb", "2b", 0.75, 0.25, 0.5], ["Sb", "2c", 0.25, 0.25, 0.8553]], "relaxed_in": "r²SCAN+rVV10", "before_relaxation": {"source": "a calculated one from the Alexandria database", "space_group": "P4/nmm", "origin_choice": 2, "cell": {"a": 4.433, "c": 11.538}, "sites": [["Sr", "2c", 0.25, 0.25, 0.2677], ["Zn", "2a", 0.75, 0.25, 0], ["Sb", "2b", 0.75, 0.25, 0.5], ["Sb", "2c", 0.25, 0.25, 0.8533]]}}, "notes_on_the_results": {"notes": ["Another structure of this formula, a measured one (COD 7221192) in space group Pnma, lies 3 meV per atom below the crystal, which counts as a tie, and has nearly the same volume.", "No moments survive from a start with parallel spins.", "It has no gap, as the valence and conduction bands overlap, by at least 0.26 eV.", "With spin–orbit coupling it has no gap, as the valence and conduction bands overlap by at least 0.22 eV. Without it there is none, as they overlap by at least 0.26 eV. The two overlaps come from different k-points, so a change in them needn't all be the coupling's."], "on_the_method": {"known_error": "On compounds with a large volume per atom in our tests, it missed measured formation enthalpies by 0.06 eV per atom and volumes by 1.7% on average. Its competing phases and elements may have used any of our builds. Put on one zero, their energies agreed within 0.13 meV per atom in nine of ten, but about one magnetic run in fifty ended in another state."}}, "run_times": {"relaxation_and_ground_state": ["The learned potential PET-MAD, first guess at the structure, which DFT may not use (8 atoms): 14 s on 4 vCPUs (AMD EPYC).", "r²SCAN+rVV10 single point, 4 runs (8 atoms): from 8 s (50 k-points, spin-polarised) to 14 s (384 k-points) on 4 vCPUs (AMD EPYC), summing to 42 s.", "r²SCAN+rVV10 relaxation (8 atoms, 196 k-points, 6 steps): 9 s on 16 vCPUs (AMD EPYC).", "r²SCAN+rVV10 single point with band energies, 2 runs (8 atoms, 196 k-points): 7 s (bands at 121 k-points) and 11 s (bands at 335 k-points) on 16 vCPUs (AMD EPYC).", "r²SCAN+rVV10 single point with band energies, 2 runs (8 atoms, 196 k-points): 15 s (bands at 47 k-points) and 18 s (bands at 62 k-points) on 4 vCPUs (AMD EPYC).", "r²SCAN+rVV10 single point with density of states (8 atoms, 147 k-points, 1,176-point k-mesh for the density of states): 9 s on 16 vCPUs (AMD EPYC).", "r²SCAN+rVV10+SOC single point with density of states (8 atoms, 147 k-points, 1,176-point k-mesh for the density of states): 25 s on 16 vCPUs (AMD EPYC).", "r²SCAN+rVV10+SOC single point with band energies (8 atoms, 147 k-points, bands at 13 k-points): 9 s on 16 vCPUs (AMD EPYC).", "Together these used 25 vCPU-minutes."]}}